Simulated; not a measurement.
{"formula": "Sr2YZrAs4", "space_group": "P2/m", "property": "electric field gradients and quadrupole couplings", "method": {"name": "r²SCAN+rVV10", "program": "dft", "known_error": "In our tests on 74 crystals, 83 quadrupole couplings of various elements lay typically 10% from the measured ones, and within 25% four times in five, though small ones can be far off."}, "notes": ["The gradients are for atoms at rest. Vzz is the tensor's principal value of largest size. A coupling is the size of eQVzz/h, for the isotope's tabulated quadrupole moment Q (Stone, IAEA, INDC(NDS)-0833, 2021). A site's number counts its element's sites in the structure's order."], "caution": "Some of these results are doubtful; see the notes after them.", "structure": {"cell": {"a": 7.154, "b": 4.114, "c": 7.472, "beta": 108.4}, "sites": [["Sr", "1a", 0, 0, 0], ["Sr", "1e", 0.5, 0.5, 0], ["Y", "1f", 0, 0.5, 0.5], ["Zr", "1g", 0.5, 0, 0.5], ["As", "2m", 0.2519, 0, 0.7196], ["As", "2n", 0.2722, 0.5, 0.285]], "relaxed_in": "r²SCAN+rVV10", "starting_structure": "a calculated one from the Alexandria database"}, "values": {"sites": {"Sr1": {"Vzz_1e21_V_per_m2": -1.27, "asymmetry": 0.27, "isotope": "87Sr", "quadrupole_coupling_size_MHz": 9.34, "highest_NQR_line_MHz": 1.55}, "Sr2": {"Vzz_1e21_V_per_m2": -1.36, "asymmetry": 0.15, "isotope": "87Sr", "quadrupole_coupling_size_MHz": 10.1, "highest_NQR_line_MHz": 1.67}, "Y": {"Vzz_1e21_V_per_m2": 0.8, "asymmetry": 0.68}, "Zr": {"Vzz_1e21_V_per_m2": -1.81, "asymmetry": 0.42, "isotope": "91Zr", "quadrupole_coupling_size_MHz": 7.68, "highest_NQR_line_MHz": 2.23}, "As1": {"Vzz_1e21_V_per_m2": 1.83, "asymmetry": 0.75, "Vzz_axis": "towards a neighbouring Zr", "isotope": "75As", "quadrupole_coupling_size_MHz": 13.8, "highest_NQR_line_MHz": 7.52}, "As2": {"Vzz_1e21_V_per_m2": -2.45, "asymmetry": 0.56, "Vzz_axis": "towards a neighbouring Sr", "isotope": "75As", "quadrupole_coupling_size_MHz": 18.4, "highest_NQR_line_MHz": 9.68}}}, "ground_state": {"method": "r²SCAN+rVV10", "program": "dft", "energy_above_hull_meV_per_atom": 62, "magnetic_order": "none"}, "notes_on_the_results": {"notes": ["By Löwdin's projections, As1's p orbital along the axis of Vzz holds 1.31 electrons, and the two across it 1.32 each on average; As2's p orbital along the axis of Vzz holds 1.33 electrons, and the two across it 1.31 each on average. These counts move charge from anions to cations, so they compare only between sites with like neighbours, and to about 0.03 electron. In our tests an imbalance of under 0.2 electron followed the gradient poorly.", "At Sr1, Sr2, Y and Zr, a coarser mesh of k-points may change the gradient by up to a quarter, or by 0.04 × 10²¹ V/m² where it is small."]}, "run_times": {"this_property": ["r²SCAN+rVV10 single point with electric field gradients, 2 runs (8 atoms): 23 s (936 k-points) and 38 s (1,936 k-points) on 16 vCPUs (AMD EPYC).", "r²SCAN+rVV10 single point (8 atoms, 420 k-points): 16 s on 16 vCPUs (AMD EPYC).", "Together these used 21 vCPU-minutes."]}}